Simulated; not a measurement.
{"material": "ZrO2 with N on 3.12% of the anion sites and compensating vacancies on 1.56% of the O sites, stress-free", "series": ["Fluorite oxides with 2 N on anion sites and 1 anion vacancy, in a cell of 32 formula units, stress-free: the host changes", "ZrO2 with 2n N on anion sites and n anion vacancies, in a cell of 32 formula units, stress-free: the number n changes"], "method": "Plane-wave PAW DFT in our DFT code, with static nuclei, in a neutral periodic cell of 32 formula units, Zr32O61N2. Structures were searched with the learned potential PET-MAD, which also proposed the steps, and relaxed on r²SCAN+rVV10's forces at the k-point (¼, ¼, ¼). Values in r²SCAN, PBEsol and LDA are each relaxed again in that functional, on its own lattice, and HSE06's are single points on the r²SCAN+rVV10 structures. Energies, gaps and charges are taken on four k-points that include Γ, after a search for lower electronic states, which also tries spin in the main method, and in the others if the gap is narrow. A gap is between the last filled and the first empty level there, a defect's included. The smooth cutoff is centred at 570 eV, or 510 eV in HSE06. The cell's edges are free and its angles held. The polar phase's long axis is a, its polar and spacer layers alternate along b, and its polar axis is c. Space groups are those of the pure oxides. The starting state was tested for a plateau by relaxing its atoms further, towards 0.001 eV/Å, and then its cell if they moved, and any fall of over 0.5 meV per formula unit was kept. The reversed states and any minimum on a route weren't tested so. Coordinations are Hoppe's effective ones, with their weighted bond lengths. The dopants' and vacancies' sites aren't searched again in the reversed state, so it can differ in energy. Uniform reversal is a climbing elastic band on which the rows of anions along c are held in step, as is the ions' net shift along a and b. The atoms are otherwise free. A barrier is its top over the starting state. That top wasn't tested for a second unstable direction, so a lower way may lie beside it. The polarisation is half the charge that a reversal moves along c, by Berry phases. Those phases, and the images' and the reversed state's energies, are at (¼, ¼, ¼). The steepest slope is the field along c at which the band's own path would run downhill throughout. Nothing is relaxed in a field, so it only estimates the intrinsic coercive field. Real films switch by nuclei and moving walls, at lower fields. The free path holds no atoms, and its barrier depends on the cell's size. It was searched with PET-MAD, on which its way between the saddles rests. The other methods have only the saddle that is highest in the main one.", "known_errors": ["The checks against measurements give mean differences, for r²SCAN+rVV10 unless another method is named. Our marks were set beforehand. A value's is in brackets, and changes between compositions or stresses have to be within 50% of their size, with 80% going the right way.", "The polarisation by the tetragonal route, against spontaneous ones inferred from Y-doped HfO2 films: 12% off on 3 values (mark 20%). This met our marks.", "That polarisation, against √3 times the remanent one of (111) HfO2 films with Ce, Y or Zr: 2.1 times as large on 5 values (mark 20%); the changes are 46% off; 2 of 2 go the right way. This missed our marks. A remanent value counts only the part of a film that is polar and switches.", "The steepest slope of a uniform reversal's energy against its polarisation, on the route where it's least, against the coercive fields along c of (111) HfO2 films with Ce, Y or Zr: 7.7 times as large on 5 values (mark 50%). This missed our marks. Films switch by nuclei and moving walls.", "Barriers have no measured values. Other dopants weren't checked, nor the effects of vacancies or strain.", "VASP's r²SCAN+rVV10 differs by 4% on 22 barriers (of 74 meV per formula unit on average).", "In undoped crystals, on 24 barriers (of 106 meV per formula unit on average), the differences from the RPA are 5% for r²SCAN+rVV10, 7% for r²SCAN, 5% for PBEsol, 9% for LDA and 12% for HSE06.", "The free path is searched twice, the second time harder, and the lower sound one is kept. ", "Our DFT code warns that the Berry phases' mesh is coarse, but 2×2×4 k-points changed 15 polarisations by 0.3% at most.", "Another quasi-random arrangement of the dopants changed 48 uniform barriers by 11% on average, and 37 meV per formula unit at most."], "starting_state": {"r²SCAN+rVV10": {"a_b_c_A": [5.266, 5.064, 5.102], "volume_per_cation_site_A3": 34.02, "by_element": {"Zr": {"coordination": 6.7, "bond_A": 2.146, "bader_charge_e": 2.67}, "O": {"coordination": 3.4, "bond_A": 2.146, "bader_charge_e": -1.35}, "N": {"coordination": 3.8, "bond_A": 2.137, "bader_charge_e": -1.69}}, "mean_anion_shifts_from_fluorite_A": {"tetragonal_along_a": 0.342, "polar_along_c": 0.273, "antipolar_along_c": 0.265}}, "gap_eV": {"r²SCAN+rVV10": 3.68, "HSE06": 4.64}}, "uniform_reversal": {"by the tetragonal structure": {"motion": "The threefold oxygens go back through their fluorite sites, and the same layers end polar.", "barrier_meV_per_formula_unit": {"r²SCAN+rVV10": 32.2, "r²SCAN": 32.3, "PBEsol": 32.0, "HSE06": 32.1}, "polarisation_uC_per_cm2": {"r²SCAN+rVV10": 49.0, "r²SCAN": 47.3, "PBEsol": 49.9, "LDA": 51.3}, "steepest_slope_as_a_field_there_and_back_MV_per_cm": {"r²SCAN+rVV10": [9.1, 6.4], "r²SCAN": [9.0, 6.6], "PBEsol": [9.2, 6.6], "LDA": [8.5, 7.6]}, "reversed_state's_energy_meV_per_formula_unit": {"r²SCAN+rVV10": 12.2, "r²SCAN": 11.4, "PBEsol": 11.1, "LDA": 12.1}, "r²SCAN+rVV10": {"tetragonal_minimum": "yes", "anions'_mean_travel_against_the_cations_A": 0.533, "effective_charge_of_an_anion_over_that_travel_e": -1.98, "images": {"charge_switched_uC_per_cm2": [0.0, 6.6, 12.9, 19.5, 25.4, 37.1, 48.9, 60.4, 69.3, 75.1, 84.6, 91.5, 97.9], "energy_meV_per_formula_unit": [0.0, 5.6, 17.5, 27.8, 30.8, 22.7, 15.3, 21.7, 29.9, 32.0, 25.6, 16.5, 12.2], "largest_force_left_eV_per_A": 0.04}}, "top": {"r²SCAN+rVV10": {"a_b_c_A": [5.233, 5.09, 5.104], "volume_per_cation_site_A3": 33.99, "by_element": {"Zr": {"coordination": 6.4, "bond_A": 2.141, "bader_charge_e": 2.68}, "O": {"coordination": 3.2, "bond_A": 2.142, "bader_charge_e": -1.35}, "N": {"coordination": 3.9, "bond_A": 2.139, "bader_charge_e": -1.71}}, "mean_anion_shifts_from_fluorite_A": {"tetragonal_along_a": 0.29, "polar_along_c": -0.128, "antipolar_along_c": -0.103}}, "gap_eV": {"r²SCAN+rVV10": 3.77, "HSE06": 4.74}}}, "with the layers changing roles": {"motion": "The spacer layers turn polar as the polar ones turn into spacers. Halfway is the Pbcn structure, or the tetragonal one where the antipolar shift vanishes.", "barrier_meV_per_formula_unit": {"r²SCAN+rVV10": 49.1, "r²SCAN": 47.5, "PBEsol": 49.7, "LDA": 49.5, "HSE06": 48.6}, "polarisation_uC_per_cm2": {"r²SCAN+rVV10": 50.7, "r²SCAN": 48.6, "PBEsol": 51.3, "LDA": 53.2}, "steepest_slope_as_a_field_there_and_back_MV_per_cm": {"r²SCAN+rVV10": [8.8, 5.4], "r²SCAN": [8.9, 5.1], "PBEsol": [9.2, 5.1], "LDA": [11.4, 6.9]}, "reversed_state's_energy_meV_per_formula_unit": {"r²SCAN+rVV10": 32.7, "r²SCAN": 32.4, "PBEsol": 34.5, "LDA": 36.2}, "antipolar_shift_near_halfway_A": {"r²SCAN+rVV10": 0.01, "r²SCAN": 0.0, "PBEsol": 0.0, "LDA": 0.01}, "r²SCAN+rVV10": {"anions'_mean_travel_against_the_cations_A": 0.547, "effective_charge_of_an_anion_over_that_travel_e": -2.0, "images": {"charge_switched_uC_per_cm2": [0.0, 5.2, 10.4, 15.9, 22.0, 29.4, 38.7, 52.4, 63.9, 71.9, 79.2, 84.5, 90.2, 95.8, 101.4], "energy_meV_per_formula_unit": [0.0, 3.5, 12.1, 22.1, 29.4, 30.3, 23.4, 18.6, 32.3, 44.6, 49.0, 47.3, 41.7, 35.6, 32.7], "largest_force_left_eV_per_A": 0.07}}, "top": {"r²SCAN+rVV10": {"a_b_c_A": [5.249, 5.094, 5.104], "volume_per_cation_site_A3": 34.12, "by_element": {"Zr": {"coordination": 6.3, "bond_A": 2.137, "bader_charge_e": 2.68}, "O": {"coordination": 3.3, "bond_A": 2.14, "bader_charge_e": -1.35}, "N": {"coordination": 3.1, "bond_A": 2.092, "bader_charge_e": -1.69}}, "mean_anion_shifts_from_fluorite_A": {"tetragonal_along_a": 0.306, "polar_along_c": -0.149, "antipolar_along_c": 0.126}}, "gap_eV": {"r²SCAN+rVV10": 3.47, "HSE06": 4.38}}}, "across the cation planes": {"motion": "The threefold oxygens go on through a plane of cations, by the Pbcm structure. That moves charge the opposite way to the other two routes.", "barrier_meV_per_formula_unit": {"r²SCAN+rVV10": 146.2, "r²SCAN": 156.1, "PBEsol": 147.6, "LDA": 148.0, "HSE06": 175.2}, "polarisation_uC_per_cm2": {"r²SCAN+rVV10": 66.6, "r²SCAN": 67.6, "PBEsol": 66.3, "LDA": 66.6}, "steepest_slope_as_a_field_there_and_back_MV_per_cm": {"r²SCAN+rVV10": [15.3, 14.4], "r²SCAN": [16.0, 15.1], "PBEsol": [16.1, 15.5], "LDA": [16.5, 16.5]}, "reversed_state's_energy_meV_per_formula_unit": {"r²SCAN+rVV10": 18.6, "r²SCAN": 18.2, "PBEsol": 16.8, "LDA": 17.3}, "r²SCAN+rVV10": {"anions'_mean_travel_against_the_cations_A": 0.714, "effective_charge_of_an_anion_over_that_travel_e": -2.01, "images": {"charge_switched_uC_per_cm2": [0.0, 8.4, 19.0, 33.0, 50.0, 68.9, 86.0, 101.4, 114.7, 124.9, 133.1], "energy_meV_per_formula_unit": [0.0, 8.6, 35.9, 81.1, 127.2, 146.2, 129.7, 89.5, 49.6, 26.0, 18.6], "largest_force_left_eV_per_A": 0.04}}, "top": {"r²SCAN+rVV10": {"a_b_c_A": [5.294, 5.001, 5.039], "volume_per_cation_site_A3": 33.36, "by_element": {"Zr": {"coordination": 6.0, "bond_A": 2.126, "bader_charge_e": 2.66}, "O": {"coordination": 3.0, "bond_A": 2.114, "bader_charge_e": -1.34}, "N": {"coordination": 3.9, "bond_A": 2.116, "bader_charge_e": -1.66}}, "mean_anion_shifts_from_fluorite_A": {"tetragonal_along_a": 0.363, "polar_along_c": 0.634, "antipolar_along_c": 0.633}}, "gap_eV": {"r²SCAN+rVV10": 3.07, "HSE06": 4.07}}}}, "easiest_uniform_route": {"r²SCAN+rVV10": "by the tetragonal structure", "r²SCAN": "by the tetragonal structure", "PBEsol": "by the tetragonal structure", "HSE06": "by the tetragonal structure"}, "lowest_free_path_found": {"search": "PET-MAD relaxed 14 paths, towards 3 reversed states. The one that was kept, by its r²SCAN+rVV10 top, began as the route by the tetragonal structure, taken as a moving front. It has 2 high summits in PET-MAD, of which r²SCAN+rVV10 refined 1.", "barrier_meV_per_formula_unit": {"r²SCAN+rVV10": 29.8, "r²SCAN": 30.8, "PBEsol": 29.9, "LDA": 23.7, "HSE06": 30.9}, "note": "Its rows of oxygen are in step at its top, as at a saddle of uniform reversal, though a single atom can lead the motion there. That top is lower than the bands above found.", "r²SCAN+rVV10": {"barrier_eV_per_cell": 0.95, "rows_of_oxygen_at_the_top": {"under a fifth of the way": 0, "on their way": 8, "over four fifths of the way": 0}}, "top": {"r²SCAN+rVV10": {"a_b_c_A": [5.226, 5.089, 5.105], "volume_per_cation_site_A3": 33.94, "by_element": {"Zr": {"coordination": 6.4, "bond_A": 2.143, "bader_charge_e": 2.68}, "O": {"coordination": 3.3, "bond_A": 2.143, "bader_charge_e": -1.35}, "N": {"coordination": 3.8, "bond_A": 2.143, "bader_charge_e": -1.7}}, "mean_anion_shifts_from_fluorite_A": {"tetragonal_along_a": 0.285, "polar_along_c": 0.128, "antipolar_along_c": 0.096}}, "gap_eV": {"r²SCAN+rVV10": 3.87, "HSE06": 4.85}}}, "changes": {"from": "ZrO2, stress-free", "the barrier to uniform reversal by the tetragonal structure, in meV per formula unit": {"r²SCAN+rVV10": -10.0, "r²SCAN": -8.5, "PBEsol": -9.5, "HSE06": -9.0, "methods_agree_on_the_sign": "yes"}, "the barrier to uniform reversal with the layers changing roles, in meV per formula unit": "Not compared, as the two cases' bands pass by different structures halfway.", "the barrier to uniform reversal across the cation planes, in meV per formula unit": {"r²SCAN+rVV10": 17.1, "r²SCAN": 13.7, "PBEsol": 12.8, "LDA": 17.3, "HSE06": 11.4, "methods_agree_on_the_sign": "yes"}, "the barrier on the lowest free path found, in meV per formula unit": {"r²SCAN+rVV10": -12.4, "r²SCAN": -10.0, "PBEsol": -11.7, "LDA": -14.6, "HSE06": -10.0, "methods_agree_on_the_sign": "yes"}, "the polarisation that reverses by the tetragonal structure, in μC/cm²": {"r²SCAN+rVV10": -4.7, "r²SCAN": -4.4, "PBEsol": -4.6, "LDA": -5.1, "methods_agree_on_the_sign": "yes"}, "the polarisation that reverses across the cation planes, in μC/cm²": {"r²SCAN+rVV10": 0.1, "r²SCAN": -0.2, "PBEsol": 0.1, "LDA": 0.5, "methods_agree_on_the_sign": "too close to tell"}}, "r²SCAN+rVV10_structure_at_the_top_by_the_tetragonal_structure": {"cell_A": [[10.465, 0.0, 0.0], [0.0, 10.18, 0.0], [0.0, 0.0, 10.209]], "fractional_positions": {"Zr": "0.9923 0.0036 0.0301; 0.0024 0.0159 0.5406; 0.0072 0.2472 0.2746; 0.0123 0.2429 0.7746; 0.9949 0.4941 0.0178; 0.9873 0.5138 0.5272; 0.0177 0.7280 0.2650; 0.0084 0.7464 0.7809; 0.2560 0.0049 0.2802; 0.2536 0.0058 0.7727; 0.2417 0.2445 0.0285; 0.2375 0.2462 0.5279; 0.2646 0.5044 0.2806; 0.2540 0.5026 0.7742; 0.2473 0.7508 0.0240; 0.2392 0.7487 0.5267; 0.4894 0.0069 0.0256; 0.4921 0.0048 0.5265; 0.5066 0.2536 0.2738; 0.5056 0.2459 0.7743; 0.4909 0.5027 0.0234; 0.4911 0.5075 0.5314; 0.5124 0.7473 0.2775; 0.5073 0.7459 0.7801; 0.7414 0.0091 0.2656; 0.7537 0.0030 0.7721; 0.7452 0.2528 0.0218; 0.7427 0.2463 0.5223; 0.7655 0.5126 0.2804; 0.7561 0.5036 0.7765; 0.7493 0.7482 0.0281; 0.7417 0.7419 0.5291", "O": "0.1438 0.1125 0.1498; 0.1032 0.1178 0.3965; 0.1040 0.1166 0.9051; 0.0851 0.3531 0.1238; 0.1694 0.3544 0.3687; 0.0856 0.3686 0.6305; 0.1592 0.3631 0.8821; 0.1500 0.6149 0.1482; 0.1175 0.6086 0.3966; 0.1419 0.6200 0.6473; 0.1053 0.6152 0.8974; 0.0911 0.8564 0.1224; 0.1386 0.8660 0.3818; 0.0861 0.8586 0.6315; 0.1635 0.8593 0.8761; 0.3923 0.1358 0.1483; 0.3528 0.1361 0.3979; 0.3939 0.1348 0.6471; 0.3535 0.1334 0.8976; 0.3364 0.3910 0.1265; 0.4199 0.3987 0.3751; 0.3356 0.3937 0.6243; 0.4103 0.3899 0.8745; 0.4014 0.6364 0.1478; 0.3601 0.6409 0.3990; 0.3909 0.6378 0.6495; 0.3540 0.6311 0.8974; 0.3386 0.8918 0.1305; 0.4102 0.8913 0.3764; 0.3352 0.8929 0.6240; 0.4119 0.8853 0.8836; 0.6406 0.1245 0.1420; 0.6006 0.1192 0.3936; 0.6433 0.1155 0.6436; 0.6026 0.1132 0.8924; 0.5864 0.3640 0.1247; 0.6701 0.3579 0.3714; 0.5849 0.3569 0.6237; 0.6584 0.3608 0.8766; 0.6515 0.6253 0.1533; 0.6088 0.6169 0.4018; 0.6389 0.6144 0.6524; 0.6063 0.6180 0.9029; 0.5952 0.8727 0.1337; 0.6689 0.8643 0.3819; 0.5857 0.8627 0.6331; 0.6657 0.8583 0.8790; 0.8905 0.1298 0.1516; 0.8547 0.1057 0.4034; 0.8878 0.1426 0.6524; 0.8525 0.1270 0.9016; 0.8388 0.3872 0.1302; 0.9160 0.3857 0.3818; 0.8305 0.3985 0.6205; 0.9053 0.3838 0.8772; 0.9012 0.6246 0.1396; 0.8899 0.6374 0.6551; 0.8549 0.6308 0.8991; 0.8494 0.8772 0.1557; 0.8395 0.8975 0.6137; 0.9095 0.8854 0.8848", "N": "0.1382 0.1184 0.6507; 0.8677 0.6532 0.3951"}}, "run_times": ["tighter r²SCAN+rVV10 relaxations of the phases in our DFT code, 4 runs (95 atoms): 55 to 128 s each on 8 vCPUs (AMD EPYC, Intel Xeon).", "one route's r²SCAN+rVV10 relaxations and elastic bands in our DFT code, with starts and steps from PET-MAD, 3 runs (95 atoms): 729 to 2,048 s each on 8 vCPUs (AMD EPYC).", "a search for paths with PET-MAD, and its r²SCAN+rVV10 saddles in our DFT code, 2 runs (95 atoms): 1,016 to 1,297 s each on 16 vCPUs (AMD EPYC, Intel Xeon).", "r²SCAN+rVV10 single points in our DFT code, with a search for lower electronic states and Bader charges (95 atoms): 874 s on 16 vCPUs (AMD EPYC).", "the phases, bands and saddle relaxed again in r²SCAN, in our DFT code, with steps from PET-MAD (95 atoms): 1,802 s on 8 vCPUs (AMD EPYC).", "tighter r²SCAN relaxations of the phases in our DFT code (95 atoms): 252 s on 8 vCPUs (Intel Xeon).", "r²SCAN single points in our DFT code, with a search for lower electronic states (95 atoms): 325 s on 16 vCPUs (AMD EPYC).", "the phases, bands and saddle relaxed again in PBEsol, in our DFT code, with steps from PET-MAD (95 atoms): 1,446 s on 8 vCPUs (AMD EPYC).", "tighter PBEsol relaxations of the phases in our DFT code (95 atoms): 114 s on 8 vCPUs (AMD EPYC).", "PBEsol single points in our DFT code, with a search for lower electronic states (95 atoms): 87 s on 16 vCPUs (AMD EPYC).", "the phases, bands and saddle relaxed again in LDA, in our DFT code, with steps from PET-MAD (95 atoms): 1,346 s on 8 vCPUs (AMD EPYC).", "tighter LDA relaxations of the phases in our DFT code (95 atoms): 357 s on 8 vCPUs (Intel Xeon).", "LDA single points in our DFT code, with a search for lower electronic states (95 atoms): 89 s on 16 vCPUs (AMD EPYC).", "HSE06 single points in our DFT code, with a search for lower electronic states (95 atoms): 72 s on one H200.", "r²SCAN+rVV10 single points in our DFT code, with a search for lower electronic states and Berry phases (95 atoms): 1,205 s on 16 vCPUs (AMD EPYC).", "r²SCAN single points in our DFT code, with a search for lower electronic states and Berry phases (95 atoms): 1,155 s on 16 vCPUs (AMD EPYC).", "PBEsol single points in our DFT code, with a search for lower electronic states and Berry phases (95 atoms): 344 s on 16 vCPUs (AMD EPYC).", "LDA single points in our DFT code, with a search for lower electronic states and Berry phases (95 atoms): 196 s on 16 vCPUs (AMD EPYC)."]}